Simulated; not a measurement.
{"formula": "Eu2Be2SiO7", "space_group": "P-42_1m", "property": "band gap", "method": {"name": "HSE06, without phonons or spin–orbit coupling", "program": "dft", "known_error": "We have no test on trivalent europium, whose empty 4f level may set the gap, and in our tests on three chalcogenides of divalent europium, whose gaps start from 4f levels, HSE06 was 1 to 1.5 eV narrower than the measured gap."}, "notes": ["The least direct gap is taken within one spin.", "HSE06 with spin–orbit coupling isn't set up here for magnets.", "Spin–orbit coupling, which is left out, splits a partly filled f shell, and may change this gap markedly.", "The remaining notes are on the crystal's structure and ground state.", "r²SCAN puts Eu's filled 4f levels too high, which narrows the gap of a compound of divalent Eu or closes it, and its volume can be 5% too small. It also binds trivalent Eu too weakly, by about 0.6 eV for each Eu atom beyond its usual error, in our test against measurement.", "r²SCAN can choose the wrong magnetic order, or give one to a crystal that really has none."], "caution": "The crystal's structure or ground state is in some doubt; see the notes after the results.", "structure": {"cell": {"a": 7.378, "c": 4.833}, "sites": [["Eu", "4e", 0.1604, 0.6604, 0.4941], ["Be", "4e", 0.3639, 0.8639, 0.0396], ["Si", "2a", 0, 0, 0], ["O", "2c", 0, 0.5, 0.8267], ["O", "4e", 0.3587, 0.8587, 0.711], ["O", "8f", 0.0802, 0.1631, 0.8073]], "relaxed_in": "r²SCAN", "starting_structure": "a calculated one from the Alexandria database"}, "values": {"band_gap_eV": 3.31, "gap_type": "indirect", "valence_top_at": "A", "conduction_bottom_at": "Z", "least_direct_gap_eV": 3.39, "least_direct_gap_at": "A", "band_gap_with_spin_orbit_eV": null}, "ground_state": {"method": "r²SCAN", "program": "dft", "energy_above_hull_meV_per_atom": 0, "band_gap_eV": 0.29, "magnetic_order": "ferromagnetic", "kind_of_order_is_decided_in_this_method": false}, "notes_on_the_results": {"notes": ["Both edges belong to the majority spin.", "The remaining notes are on the crystal's structure and ground state.", "Its Eu has a moment of about 6 μB, which marks it as trivalent, or nearly so. The real trivalent ion has no moment in its ground state, since its orbital moment, which is left out here, cancels its spin. r²SCAN also puts its one empty majority-spin 4f level at or just above the Fermi level, which closes any real gap or makes it far too narrow.", "The magnetic order is undecided, since the lowest states are too close to rank with confidence.", "The gap depends on the order: in r²SCAN and on the same k-points, another state, with a net moment of 6.0 μB per formula unit, has a gap that is 0.30 eV wider."]}, "run_times": {"this_property": ["HSE06 single point with band energies (24 atoms, 45 k-points, bands at 6 k-points, spin-polarised): 1.8 min on 16 vCPUs (Intel Xeon)."]}}